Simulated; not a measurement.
{"material": "amorphous Al₀.₉Sn₀.₁O₀.₉₄N₀.₄ on GaN", "family": "amorphous insulators on GaN and silicon carbide", "design": {"channel": "GaN", "host": "Al", "guest": "Sn", "share": 0.1, "nitrogen": 0.3}, "what": "one cell of amorphous Al₀.₉Sn₀.₁O₀.₉₄N₀.₄", "formula": "Al47Sn5N21O49", "method": "Quenched from the melt with the learned potential PET-MAD, which also gave the vibrations, and relaxed with its cell in r²SCAN (our DFT code). The gap with vibrations is from one snapshot, so its difference from the gap at rest is noisy. A gap is at Γ. It passes over one filled level for every 20 anions, and up to as many empty ones that are spread over fewer than ten atoms. The optical permittivity is from r²SCAN in VASP.", "check_against_measurements": {"summary": "Barriers for holes were compared with 18 photoemission values from three groups, mostly of simple oxides on GaN. A change of insulator within one group's values was 0.63 eV off, against 1.03 eV for predicting no change, but among the metal oxides alone it was hardly better than predicting no change. Barriers for electrons failed the same check (1.6 eV off, no better than no change), and oxynitrides, the interface's own dipole and the other properties are unchecked.", "properties": {"barrier for holes": {"bar": "missed, with an error in a change of 0.63 eV, where 0.5 was allowed and predicting no change gives 1.03", "least_change_taken_as_resolved": "0.65 eV"}}, "failed": {"barrier for electrons": "an error in a change of 1.63 eV, against a bar of 0.50 and 1.60 for predicting no change"}}, "known_limit": "Against 12 measured cases on GaN and SiC, ten of this method's conduction edges were within about 0.8 eV, as often high as low. MgO's was about 3 eV too low, and that of an oxide of Al and Ti 1.5 eV too high. So a change in the barrier for electrons between insulators was no better than predicting none.", "caveats": ["By our own rule, a cell is partly crystallised if its cations' strongest Bragg peak is over half a perfect crystal's. Glassy ones have 0.15 to 0.4 of it, and some lie between.", "The hybrid's gaps of these glasses can miss those of real films by about 2 eV either way. Silica's is 9.9 eV against a measured 8.9 (Afanas'ev and Stesmans, 2000), and MgO's barriers on GaN are 2.3 eV for holes and 0.1 for electrons, against a measured 1.2 and 2.8 (Supardan and colleagues, 2019)."], "quench_ps": 15.0, "partly_crystallised": false, "gap_ev": {"r2scan": 3.989, "hse06": 4.95, "dielectric_dependent_pbe0": 6.122, "dielectric_dependent_pbe0_with_vibrations": 4.26}, "cations": {"Al": {"anions_around": 4.213, "median_bond_angstrom": 1.832}, "Sn": {"anions_around": 5.2, "median_bond_angstrom": 2.142}}, "largest_force_left_ev_angstrom": 0.031, "structure_from_learned_potential": {"lattice_angstrom": [[11.228, 0.0, 0.0], [0.0, 11.228, 0.0], [0.0, 0.0, 11.228]], "sites_fractional": [["O", 0.0298, 0.3766, 0.2503], ["O", 0.8259, 0.6822, 0.9328], ["O", 0.0077, 0.6059, 0.3598], ["O", 0.4843, 0.1454, 0.6721], ["Al", 0.2921, 0.6626, 0.4242], ["O", 0.2219, 0.163, 0.7753], ["Al", 0.5365, 0.374, 0.8264], ["O", 0.9125, 0.9538, 0.8251], ["Al", 0.5116, 0.0608, 0.0822], ["N", 0.2539, 0.22, 0.5394], ["O", 0.6309, 0.5871, 0.5321], ["O", 0.8101, 0.7792, 0.7278], ["Al", 0.1513, 0.826, 0.5745], ["N", 0.9896, 0.8294, 0.0166], ["Al", 0.4399, 0.6105, 0.8702], ["O", 0.2354, 0.7398, 0.6755], ["Al", 0.5211, 0.9877, 0.6292], ["Al", 0.1929, 0.6974, 0.8334], ["Al", 0.3355, 0.1922, 0.4056], ["Al", 0.2045, 0.9535, 0.3345], ["Al", 0.0408, 0.593, 0.5108], ["Sn", 0.9865, 0.2011, 0.3257], ["Al", 0.3396, 0.2379, 0.6879], ["Al", 0.2666, 0.3979, 0.5124], ["O", 0.4932, 0.1915, 0.4338], ["Al", 0.3954, 0.7742, 0.6567], ["Al", 0.748, 0.1123, 0.2005], ["O", 0.1419, 0.6929, 0.1826], ["Al", 0.0695, 0.7457, 0.3111], ["O", 0.1917, 0.9537, 0.1671], ["O", 0.7338, 0.1737, 0.5709], ["Al", 0.5983, 0.87, 0.1906], ["O", 0.324, 0.5898, 0.2884], ["N", 0.1255, 0.9663, 0.6515], ["Sn", 0.2794, 0.595, 0.104], ["O", 0.0907, 0.0571, 0.9533], ["Al", 0.8757, 0.2539, 0.5888], ["Al", 0.7807, 0.5685, 0.4816], ["N", 0.3394, 0.0513, 0.3241], ["N", 0.2416, 0.8501, 0.9124], ["O", 0.5254, 0.3722, 0.9963], ["O", 0.6135, 0.8103, 0.9025], ["Al", 0.4019, 0.453, 0.3041], ["Al", 0.7973, 0.2972, 0.8456], ["N", 0.9573, 0.8523, 0.2793], ["O", 0.8616, 0.0425, 0.0943], ["O", 0.5336, 0.3589, 0.6576], ["N", 0.0845, 0.0556, 0.4088], ["O", 0.6478, 0.2541, 0.8279], ["O", 0.9393, 0.566, 0.1171], ["N", 0.8759, 0.9515, 0.5486], ["Al", 0.4407, 0.8554, 0.9328], ["Al", 0.9339, 0.5027, 0.2657], ["O", 0.627, 0.087, 0.9844], ["O", 0.41, 0.4596, 0.4652], ["O", 0.0176, 0.7411, 0.5627], ["N", 0.5908, 0.7425, 0.2924], ["O", 0.2992, 0.3937, 0.663], ["N", 0.4387, 0.6285, 0.0319], ["Al", 0.7489, 0.0407, 0.4855], ["Al", 0.887, 0.8867, 0.1387], ["Al", 0.6945, 0.7316, 0.0063], ["Al", 0.1279, 0.1143, 0.5617], ["N", 0.7811, 0.5106, 0.326], ["Al", 0.6556, 0.5989, 0.2489], ["Sn", 0.956, 0.4912, 0.7649], ["Al", 0.383, 0.305, 0.0192], ["O", 0.4135, 0.7114, 0.5108], ["O", 0.48, 0.897, 0.0816], ["N", 0.9962, 0.1645, 0.6574], ["O", 0.6423, 0.3598, 0.463], ["N", 0.1943, 0.801, 0.411], ["N", 0.6819, 0.5878, 0.0842], ["O", 0.9114, 0.5377, 0.5831], ["Al", 0.1799, 0.3407, 0.2078], ["O", 0.1501, 0.6235, 0.9753], ["Al", 0.0383, 0.6813, 0.0655], ["Al", 0.5784, 0.0993, 0.8393], ["Al", 0.5088, 0.0499, 0.3569], ["Al", 0.1344, 0.9188, 0.0206], ["O", 0.782, 0.7279, 0.4773], ["N", 0.0915, 0.3837, 0.808], ["O", 0.5558, 0.5269, 0.8195], ["Al", 0.9337, 0.0568, 0.9517], ["Al", 0.0629, 0.221, 0.7999], ["N", 0.6012, 0.034, 0.2239], ["Al", 0.9625, 0.0062, 0.6808], ["O", 0.1428, 0.1899, 0.2013], ["O", 0.9142, 0.1995, 0.8863], ["Al", 0.6677, 0.8402, 0.7604], ["O", 0.0223, 0.6691, 0.7972], ["O", 0.7368, 0.8367, 0.1146], ["O", 0.435, 0.0046, 0.8622], ["Al", 0.8201, 0.5467, 0.0158], ["Al", 0.92, 0.7875, 0.8577], ["O", 0.8403, 0.3554, 0.7039], ["Al", 0.2484, 0.425, 0.8041], ["O", 0.5662, 0.8047, 0.6445], ["N", 0.8368, 0.0808, 0.3403], ["Al", 0.2688, 0.0942, 0.171], ["O", 0.9383, 0.3082, 0.4578], ["O", 0.2847, 0.3377, 0.3376], ["Sn", 0.2581, 0.9835, 0.7863], ["O", 0.3722, 0.3217, 0.8512], ["Al", 0.5453, 0.4618, 0.5414], ["O", 0.3721, 0.9326, 0.6413], ["Sn", 0.5946, 0.7684, 0.4678], ["O", 0.4252, 0.7523, 0.8092], ["Al", 0.9442, 0.9645, 0.3918], ["N", 0.5941, 0.9704, 0.478], ["N", 0.5496, 0.4612, 0.2418], ["Al", 0.8697, 0.7945, 0.5825], ["Al", 0.6797, 0.3736, 0.3077], ["O", 0.7445, 0.2677, 0.2155], ["O", 0.2943, 0.5692, 0.8243], ["O", 0.6433, 0.9949, 0.7376], ["Al", 0.5418, 0.5036, 0.0775], ["O", 0.19, 0.5431, 0.4986], ["N", 0.2838, 0.4109, 0.1066], ["N", 0.3812, 0.1577, 0.0805], ["O", 0.841, 0.4398, 0.9071], ["Al", 0.586, 0.239, 0.562]]}, "structure_after_r2scan": {"lattice_angstrom": [[11.002, 0.079, 0.038], [0.079, 11.336, -0.011], [0.038, -0.011, 11.356]], "sites_fractional": [["O", 0.0287, 0.3783, 0.2554], ["O", 0.8297, 0.6794, 0.9334], ["O", 0.0098, 0.6087, 0.3603], ["O", 0.4798, 0.1456, 0.6661], ["Al", 0.2946, 0.6612, 0.4247], ["O", 0.2193, 0.1629, 0.773], ["Al", 0.5348, 0.3713, 0.8257], ["O", 0.9135, 0.9551, 0.8265], ["Al", 0.5128, 0.0595, 0.0809], ["N", 0.2494, 0.2226, 0.5362], ["O", 0.63, 0.5864, 0.533], ["O", 0.8126, 0.7806, 0.7288], ["Al", 0.1537, 0.8266, 0.5743], ["N", 0.9895, 0.8299, 0.0167], ["Al", 0.4426, 0.6087, 0.8701], ["O", 0.2365, 0.741, 0.6771], ["Al", 0.52, 0.9892, 0.6281], ["Al", 0.1944, 0.6971, 0.833], ["Al", 0.3328, 0.1934, 0.4027], ["Al", 0.206, 0.953, 0.3343], ["Al", 0.0411, 0.5964, 0.5104], ["Sn", 0.985, 0.2017, 0.3286], ["Al", 0.3356, 0.2353, 0.6837], ["Al", 0.2654, 0.398, 0.5153], ["O", 0.4934, 0.1918, 0.4309], ["Al", 0.3985, 0.7735, 0.6585], ["Al", 0.7501, 0.113, 0.2036], ["O", 0.1427, 0.6957, 0.1809], ["Al", 0.0704, 0.7467, 0.3102], ["O", 0.1933, 0.9538, 0.1681], ["O", 0.7315, 0.1726, 0.5713], ["Al", 0.5965, 0.8696, 0.1904], ["O", 0.3218, 0.5863, 0.2901], ["N", 0.1247, 0.9668, 0.6502], ["Sn", 0.2786, 0.5904, 0.1043], ["O", 0.095, 0.0524, 0.9568], ["Al", 0.8718, 0.2557, 0.5894], ["Al", 0.7808, 0.5699, 0.4812], ["N", 0.3398, 0.0522, 0.323], ["N", 0.2455, 0.8489, 0.9119], ["O", 0.5268, 0.3714, 0.9965], ["O", 0.6158, 0.8114, 0.9027], ["Al", 0.4037, 0.4525, 0.3098], ["Al", 0.7962, 0.298, 0.8454], ["N", 0.9562, 0.8541, 0.2791], ["O", 0.8631, 0.0433, 0.0957], ["O", 0.5352, 0.3575, 0.6574], ["N", 0.0853, 0.0545, 0.4091], ["O", 0.6461, 0.2496, 0.8275], ["O", 0.942, 0.566, 0.1181], ["N", 0.8745, 0.9513, 0.5486], ["Al", 0.4383, 0.8562, 0.931], ["Al", 0.9358, 0.5069, 0.2661], ["O", 0.629, 0.0841, 0.9824], ["O", 0.4103, 0.4587, 0.4678], ["O", 0.0189, 0.7423, 0.5626], ["N", 0.588, 0.7443, 0.2927], ["O", 0.2979, 0.3906, 0.6638], ["N", 0.4389, 0.6247, 0.0307], ["Al", 0.7477, 0.0414, 0.486], ["Al", 0.8869, 0.8884, 0.1388], ["Al", 0.6949, 0.7308, 0.0067], ["Al", 0.1259, 0.1135, 0.5598], ["N", 0.7809, 0.5135, 0.327], ["Al", 0.654, 0.6003, 0.2483], ["Sn", 0.9526, 0.4947, 0.7637], ["Al", 0.3821, 0.3043, 0.0192], ["O", 0.4146, 0.7118, 0.5125], ["O", 0.4793, 0.8977, 0.0793], ["N", 0.9922, 0.1639, 0.6565], ["O", 0.6436, 0.3592, 0.4622], ["N", 0.1963, 0.8017, 0.4102], ["N", 0.6823, 0.589, 0.0855], ["O", 0.9115, 0.5392, 0.5829], ["Al", 0.179, 0.3407, 0.208], ["O", 0.151, 0.6261, 0.9746], ["Al", 0.0373, 0.6824, 0.0653], ["Al", 0.5785, 0.0969, 0.8404], ["Al", 0.5096, 0.0507, 0.3555], ["Al", 0.1377, 0.9161, 0.0231], ["O", 0.7825, 0.7281, 0.4785], ["N", 0.0893, 0.3853, 0.8056], ["O", 0.5589, 0.522, 0.8185], ["Al", 0.9352, 0.0575, 0.9522], ["Al", 0.0596, 0.2255, 0.7933], ["N", 0.6025, 0.0328, 0.2223], ["Al", 0.9588, 0.007, 0.6812], ["O", 0.1396, 0.1911, 0.2055], ["O", 0.9156, 0.1994, 0.8859], ["Al", 0.6668, 0.8406, 0.7606], ["O", 0.0244, 0.6701, 0.7955], ["O", 0.7366, 0.8345, 0.114], ["O", 0.4341, 0.0049, 0.8613], ["Al", 0.8225, 0.5452, 0.0163], ["Al", 0.9208, 0.7884, 0.8588], ["O", 0.8379, 0.3574, 0.7049], ["Al", 0.249, 0.4249, 0.8042], ["O", 0.5693, 0.8058, 0.6427], ["N", 0.8356, 0.0818, 0.3436], ["Al", 0.2675, 0.0942, 0.1715], ["O", 0.9374, 0.307, 0.4603], ["O", 0.2871, 0.3376, 0.3347], ["Sn", 0.2538, 0.9841, 0.7878], ["O", 0.3713, 0.3208, 0.8527], ["Al", 0.5478, 0.4608, 0.5442], ["O", 0.3718, 0.9307, 0.6445], ["Sn", 0.5946, 0.7709, 0.4662], ["O", 0.4296, 0.7493, 0.8091], ["Al", 0.9449, 0.9642, 0.3924], ["N", 0.5923, 0.9702, 0.4767], ["N", 0.5507, 0.4617, 0.241], ["Al", 0.8688, 0.796, 0.5832], ["Al", 0.6825, 0.3758, 0.309], ["O", 0.7492, 0.2676, 0.2189], ["O", 0.2957, 0.5679, 0.8212], ["O", 0.6425, 0.9941, 0.7366], ["Al", 0.5433, 0.5008, 0.078], ["O", 0.1913, 0.5439, 0.5011], ["N", 0.2764, 0.4092, 0.101], ["N", 0.3803, 0.1582, 0.0805], ["O", 0.8389, 0.4388, 0.9077], ["Al", 0.583, 0.2394, 0.5591]]}, "run_times": ["r²SCAN and HSE06 on the channel's crystal in our DFT code (4 atoms): 11 s on 16 vCPUs (Intel Xeon).", "melt, quench and vibrations of the glass with PET-MAD, 6 runs (122 atoms): 2,709 to 3,276 s each on 4 vCPUs (AMD EPYC).", "r²SCAN relaxation of the glass in our DFT code, with no result: 1,036 s on 16 vCPUs (AMD EPYC).", "r²SCAN relaxation of the glass in our DFT code, 5 runs (122 atoms): 133 to 293 s each on 16 vCPUs (AMD EPYC, Intel Xeon).", "levels of the glass in our DFT code, once with HSE06 and twice with dielectric-dependent PBE0, 5 runs (122 atoms): 139 to 226 s each on 16 vCPUs (AMD EPYC).", "melt and quench of the insulator on the channel with PET-MAD, 10 runs (312 atoms): 953 to 3,172 s each on 16 vCPUs (AMD EPYC, Intel Xeon).", "r²SCAN relaxation of the stack in our DFT code, 10 runs (402 atoms): 308 to 864 s each on 16 vCPUs (AMD EPYC, Intel Xeon)."]}